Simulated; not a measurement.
{"formula": "NaPa2WO8", "space_group": "Cmmm", "property": "band gap", "method": {"name": "HSE06, without phonons or spin–orbit coupling", "program": "dft", "known_error": "In our one test on a magnet of a 4d or 5d metal HSE06's gap was about 2 eV wider than the measured one, and in 44 magnetic insulators of 3d metals it missed by 0.7 eV on average."}, "notes": ["The least direct gap is taken within one spin.", "Spin–orbit coupling, which is left out, may narrow this gap, as it does those of UO₃'s forms by 0.4 to 1.0 eV (Wei et al., 2025).", "Without it, HSE06's gaps for four of those are 0.3 to 1.3 eV wider than the measured ones.", "HSE06's band edges were sought on its k-mesh, at points where the ground state's bands lie at or near their edges, and where its own levels pointed to a narrower gap. So a place that symmetry doesn't fix is usually taken from those bands, and is only rough.", "An atomic sphere holds only a third to three quarters of a 4d or 5d ion's spin.", "Coordinates of k are in the reciprocal axes of the conventional cell.", "The remaining notes are on the crystal's structure and ground state.", "Few compounds of Pa have been made, so a missing competing phase is likelier than usual.", "The magnetic orders were compared without spin–orbit coupling, which is strong on W, and can change which is lowest.", "r²SCAN can choose the wrong magnetic order, or give one to a crystal that really has none."], "caution": "Some of these results are doubtful; see the notes after them.", "structure": {"cell": {"a": 6.863, "b": 6.957, "c": 7.056}, "sites": [["Na", "2a", 0, 0, 0], ["Pa", "4l", 0, 0.5, 0.2476], ["W", "2d", 0, 0, 0.5], ["O", "4g", 0.3184, 0, 0], ["O", "4h", 0.2937, 0, 0.5], ["O", "8n", 0, 0.1939, 0.3015]], "relaxed_in": "r²SCAN", "starting_structure": "a calculated one from the Alexandria database"}, "values": {"band_gap_eV": 1.16, "gap_type": "indirect", "valence_top_at": "near k = (0.53, 0, 0)", "conduction_bottom_at": "zone-boundary point k = (0, 0, 0.5)", "least_direct_gap_eV": 1.3, "least_direct_gap_at": "Γ", "band_gap_with_spin_orbit_eV": null, "sizes_of_the_largest_moments_within_atomic_spheres_μB": {"W": 0.4}}, "ground_state": {"method": "r²SCAN", "program": "dft", "energy_above_hull_meV_per_atom": 161, "band_gap_eV": 0.24, "band_gap_with_spin_orbit_eV": 0.26, "magnetic_order": "ferromagnetic", "kind_of_order_is_decided_in_this_method": false}, "notes_on_the_results": {"notes": ["Both edges belong to the majority spin.", "HSE06 can hold up moments and open a false gap in a compound of a 4d or 5d metal that is really a metal, as many ruthenates and molybdates are.", "HSE06 with spin–orbit coupling isn't set up here for magnets. The change that the coupling makes in r²SCAN would leave a gap of 1.18 eV, but what it does to this partly filled shell there needn't hold in HSE06.", "The remaining notes are on the crystal's structure and ground state.", "The magnetic order is undecided, since the lowest states are too close to rank with confidence."]}, "run_times": {"this_property": ["HSE06 single point with band energies, 2 runs (12 atoms, 45 k-points, spin-polarised): 2.0 min (bands at 10 k-points) and 2.0 min (bands at 5 k-points) on 16 vCPUs (Intel Xeon)."]}}